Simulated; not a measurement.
{"formula": "Y3Zn4Ga2", "space_group": "C2/m", "property": "electric field gradients and quadrupole couplings", "method": {"name": "r²SCAN", "program": "dft", "known_error": "In our tests on 74 crystals, 83 quadrupole couplings of various elements lay typically 10% from the measured ones, and within 25% four times in five, though small ones can be far off."}, "notes": ["The gradients are for atoms at rest. Vzz is the tensor's principal value of largest size. A coupling is the size of eQVzz/h, for the isotope's tabulated quadrupole moment Q (Stone, IAEA, INDC(NDS)-0833, 2021). A site's number counts its element's sites in the structure's order."], "caution": "Some of these results are doubtful; see the notes after them.", "structure": {"cell": {"a": 10.51, "b": 4.361, "c": 8.405, "beta": 110.43}, "sites": [["Y", "2a", 0, 0, 0], ["Y", "4i", 0.3317, 0, 0.332], ["Zn", "4i", 0.0556, 0, 0.3912], ["Zn", "4i", 0.2803, 0, 0.9492], ["Ga", "4i", 0.3911, 0, 0.7247]], "relaxed_in": "r²SCAN", "starting_structure": "a calculated one from the Alexandria database"}, "values": {"sites": {"Y1": {"Vzz_1e21_V_per_m2": -2.66, "asymmetry": 0.38}, "Y2": {"Vzz_1e21_V_per_m2": -2.35, "asymmetry": 0.16}, "Zn1": {"Vzz_1e21_V_per_m2": 6.72, "asymmetry": 0.23, "isotope": "67Zn", "quadrupole_coupling_size_MHz": 19.8, "highest_NQR_line_MHz": 5.88}, "Zn2": {"Vzz_1e21_V_per_m2": 7.45, "asymmetry": 0.17, "isotope": "67Zn", "quadrupole_coupling_size_MHz": 22.0, "highest_NQR_line_MHz": 6.56}, "Ga": {"Vzz_1e21_V_per_m2": 5.34, "asymmetry": 0.06, "Vzz_axis": "at 89° to its shortest bond (to Zn)", "isotope": "69Ga", "quadrupole_coupling_size_MHz": 22.1, "highest_NQR_line_MHz": 11.1}}}, "ground_state": {"method": "r²SCAN", "program": "dft", "energy_above_hull_meV_per_atom": 19, "magnetic_order": "none"}, "notes_on_the_results": {"notes": ["By Löwdin's projections, Ga's p orbital along the axis of Vzz holds 1.02 electrons, and the two across it 1.08 each on average. These counts move charge from anions to cations, so they compare only between sites with like neighbours, and to about 0.03 electron. In our tests an imbalance of under 0.2 electron followed the gradient poorly.", "At Y1, Y2, Zn1 and Zn2, a coarser mesh of k-points may change the gradient by up to a quarter, or by 0.04 × 10²¹ V/m² where it is small."]}, "run_times": {"this_property": ["r²SCAN single point with electric field gradients, 2 runs (9 atoms): 20 s (1,152 k-points) and 36 s (2,304 k-points) on 16 vCPUs (AMD EPYC).", "r²SCAN single point (9 atoms, 576 k-points): 18 s on 16 vCPUs (AMD EPYC).", "Together these used 20 vCPU-minutes."]}}